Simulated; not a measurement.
{"formula": "Cr3SBr4Cl3", "space_group": "P3m1", "property": "magnetic ground state among collinear orders", "method": {"name": "r²SCAN+U+rVV10 (U = 1 eV on Cr)", "program": "dft", "known_error": "On oxides and halides with a U in our tests, it told rightly whether a magnet has a net moment or is an antiferromagnet in 158 of 184, missed measured ordered moments by 0.3 μB on average, and gave an order to 10 of 11 that really have none. Its competing phases and elements may have used any of our builds. Put on one zero, their energies agreed within 0.13 meV per atom in nine of ten, but about one magnetic run in fifty ended in another state."}, "notes": ["The moments are spins alone, and a site's is that within a sphere whose radius is about 0.4 of its atom's shortest bond.", "A label such as Br1 counts that element's sites, in the structure's order.", "In our tests on five chlorides and bromides, the gap in r²SCAN with a U was up to 1.5 eV too narrow."], "caution": "Some of these results are doubtful; see the notes after them.", "values": {"magnetic_order": "ferromagnetic", "kind_of_order_is_decided_in_this_method": true, "net_moment_μB_per_formula_unit": 9.0, "magnetisation_T": 0.41, "site_moments_μB": {"Cr": 2.84, "S": -0.18, "Br1": -0.03, "Br2": -0.06}, "list_of_orders": [{"order": "parallel spins", "energy_meV_per_magnetic_atom": 0}, {"order": "spins opposed in none of the Cr–Cr pairs at 3.49 Å, none at 3.61 Å and all at 5.90 Å", "energy_meV_per_magnetic_atom": 1.2}, {"order": "spins opposed in none of the Cr–Cr pairs at 3.49 Å, 2/3 at 3.61 Å and none at 5.90 Å", "energy_meV_per_magnetic_atom": 4.6}, {"order": "spins opposed in none of the Cr–Cr pairs at 3.49 Å, 2/3 at 3.61 Å and all at 5.90 Å", "energy_meV_per_magnetic_atom": 5.3}]}, "structure": {"cell": {"a": 7.103, "c": 5.898}, "sites": [["Cr", "3d", 0.1639, 0.8361, 0], ["S", "1a", 0, 0, 0.2093], ["Br", "1b", "1/3", "2/3", 0.7366], ["Br", "3d", 0.8355, 0.1645, 0.7511], ["Cl", "3d", 0.4916, 0.5084, 0.2153]], "relaxed_in": "r²SCAN+U+rVV10 (U = 1 eV on Cr)", "starting_structure": "a calculated one, made by putting other elements into a structure from the Materials Project or the Crystallography Open Database and relaxing it with the learned potential PET-OMat"}, "ground_state": {"method": "r²SCAN+U+rVV10", "program": "dft", "energy_above_hull_meV_per_atom": 30}, "notes_on_the_results": {"notes": ["By their coarse meshes of k-points, the list's energies can be several meV off.", "This is the lowest state found from 15 collinear starts. The list's distances and energies, per Cr, are from rougher runs with fewer k-points, on the structure relaxed from parallel spins. With the two compared states relaxed and with the full k-points, the best other state lies 1.2 meV per Cr higher. The list leaves out further states, from +29 up."]}}